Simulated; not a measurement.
{"formula": "Tl2CdMnF6", "space_group": "Fm-3m", "property": "electric field gradients and quadrupole couplings", "method": {"name": "r²SCAN+U (U = 1.7 eV on Mn)", "program": "dft", "known_error": "In our tests on 74 crystals, none a known magnet or with a U, 83 quadrupole couplings lay typically 10% from the measured ones, but small ones can be far off, and in four salts with nearly degenerate d orbitals Fe's Mössbauer splittings were mostly 1.6 to 3 times too large."}, "notes": ["The gradients are for atoms at rest. Vzz is the tensor's principal value of largest size. A coupling is the size of eQVzz/h, for the isotope's tabulated quadrupole moment Q (Stone, IAEA, INDC(NDS)-0833, 2021).", "Spin–orbit coupling is left out, which can move the gradients at and beside Tl. In our tests it moved some heavy elements' by next to nothing, and Bi's in Bi₂Se₃ by over half.", "We haven't compared a gradient at Tl with measurement, so the known error doesn't cover it.", "The gradients are those of the magnetic state, whose order, uneven filling of the orbitals or slight distortion can give a site a gradient or an asymmetry that the structure's symmetry forbids. Where it makes a site's atoms differ, the largest is given. An NQR line leaves out the hyperfine field of that order, which would split it.", "The remaining notes are on the crystal's structure and ground state.", "In our tests on five chlorides and bromides, the gap in r²SCAN with a U was up to 1.5 eV too narrow. We have tested no fluoride, whose gap may be several eV too narrow.", "With spin–orbit coupling a gap in r²SCAN+U is usually too narrow, so it needn't be nearer the real one than the gap without.", "r²SCAN+U can choose the wrong magnetic order, or give one to a crystal that really has none."], "structure": {"cell": {"a": 8.646}, "sites": [["Tl", "8c", 0.25, 0.25, 0.25], ["Cd", "4a", 0, 0, 0], ["Mn", "4b", 0.5, 0.5, 0.5], ["F", "24e", 0.2567, 0, 0]], "relaxed_in": "r²SCAN+U (U = 1.7 eV on Mn)", "starting_structure": "a calculated one from the Alexandria database"}, "values": {"sites": {"Tl": {"Vzz_1e21_V_per_m2": -0.013, "asymmetry": 0.0}, "Cd": {"Vzz_1e21_V_per_m2": 0.0}, "Mn": {"Vzz_1e21_V_per_m2": 0.023, "asymmetry": 0.0, "isotope": "55Mn", "quadrupole_coupling_size_MHz": 0.186, "highest_NQR_line_MHz": 0.056}, "F": {"Vzz_1e21_V_per_m2": 6.51, "asymmetry": 0.0, "Vzz_axis": "along ⟨100⟩ (along its bonds to Cd and Mn)"}}}, "ground_state": {"method": "r²SCAN+U", "program": "dft", "energy_above_hull_meV_per_atom": 0, "magnetic_order": "antiferromagnetic"}, "notes_on_the_results": {"notes": ["Among the atoms of F, Vzz lies along 3 different directions.", "By Löwdin's projections, F's p orbital along the axis of Vzz holds 1.87 electrons, and the two across it 1.92 each on average. These counts move charge from anions to cations, so they compare only between sites with like neighbours, and to about 0.03 electron. In our tests an imbalance of under 0.2 electron followed the gradient poorly."]}, "run_times": {"this_property": ["r²SCAN+U single point with electric field gradients (20 atoms, 108 k-points, spin-polarised): 68 s on 4 vCPUs (Intel Xeon).", "r²SCAN+U single point (20 atoms, 108 k-points, spin-polarised): 99 s on 4 vCPUs (Intel Xeon).", "Together these used 11 vCPU-minutes."]}}